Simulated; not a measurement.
{"formula": "C2H3K2O5P", "space_group": "P2_1/c", "property": "band gap under pressure", "method": {"name": "r²SCAN+rVV10, from cells of slightly less and more volume with the shape and atoms relaxed, at 0 K", "program": "dft", "known_error": "In our tests of r²SCAN on nine mostly stiff crystals without moments, the gap's dE/d ln V was on average 1.0 eV from the measured one and its dE/dP 7 meV per GPa, though a soft crystal's error per GPa can be many times that."}, "notes": ["The remaining notes are on the crystal's structure and ground state.", "The gap in r²SCAN+rVV10 is typically 20 to 30% too narrow, by our tests."], "caution": "Some of these results are doubtful; see the notes after them.", "values": {"gap_slope_with_pressure_meV_per_GPa": -2.0, "gap_slope_with_log_volume_eV": 0.05, "least_direct_gap_slope_with_log_volume_eV": -0.06, "hydrostatic_bulk_modulus_GPa": 26.4}, "structure": {"cell": {"a": 9.189, "b": 10.071, "c": 6.793, "beta": 96.65}, "sites": [["K", "4e", 0.0569, 0.2283, 0.0384], ["K", "4e", 0.4382, 0.202, 0.0331], ["H", "4e", 0.045, 0.5255, 0.7628], ["H", "4e", 0.2978, 0.6902, 0.1051], ["H", "4e", 0.4142, 0.5461, 0.1501], ["C", "4e", 0.1919, 0.5158, 0.2027], ["C", "4e", 0.3052, 0.5821, 0.0925], ["P", "4e", 0.2824, 0.5372, 0.8299], ["O", "4e", 0.069, 0.575, 0.2017], ["O", "4e", 0.1258, 0.5946, 0.7454], ["O", "4e", 0.2194, 0.0952, 0.7814], ["O", "4e", 0.2785, 0.1124, 0.3147], ["O", "4e", 0.3988, 0.609, 0.733]], "relaxed_in": "r²SCAN+rVV10", "starting_structure": "a measured one from the Crystallography Open Database"}, "ground_state": {"method": "r²SCAN+rVV10", "program": "dft", "energy_above_hull_meV_per_atom": 105, "band_gap_eV": 5.71, "magnetic_order": "none"}, "notes_on_the_results": {"notes": ["With 2% less and more volume (steps of 0.02 in ln V), and the shape and atoms relaxed, the pressure changes by +0.57 and −0.48 GPa, which is a bulk modulus of 26.4 GPa. Each 1% of volume changes a by 0.22%, b by 0.35% and c by 0.42%, and the angles too.", "The r²SCAN+rVV10 gap changes by −1 meV when squeezed and by +1 meV when stretched, so dE/d ln V is 0.05 eV and dE/dP is −2.0 meV per GPa.", "The least direct gap changes by +1 meV when squeezed and by −2 meV when stretched, so its dE/d ln V is −0.06 eV and its dE/dP is 2.3 meV per GPa.", "A slope of under 1 eV in the volume is within the method's error, so even its sign is unsure."]}, "run_times": {"this_property": ["r²SCAN+rVV10 relaxation in a fixed cell, 7 runs (52 atoms, 72 k-points): from 50 s (5 steps) to 2.6 min (8 steps) on 16 vCPUs, summing to 11 min.", "r²SCAN+rVV10 single point with band energies, 3 runs (52 atoms, 20 k-points, bands at 40 k-points): 17 to 25 s each on 16 vCPUs (AMD EPYC), summing to 63 s.", "Together these used 3.1 vCPU-hours."]}}